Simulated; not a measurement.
{"formula": "BaSrMgP2", "space_group": "Cmc2_1", "property": "Seebeck coefficient against doping and temperature", "of": {"carriers": "electrons"}, "method": {"name": "Boltzmann equation at a constant relaxation time, on r²SCAN's bands with spin–orbit coupling and without rVV10", "program": "The DFT code and BoltzTraP2 26.3.1", "known_error": "In our only tests with gaps over 1 eV in r²SCAN, on three oxides and TiCoSb, whose gaps reach 2.2 eV, it fell short of all 14 measured coefficients, typically by a third. Our checks add no k-points between the lines that a note describes, so a value can occasionally be off by several times what they show, above all where many bands cross near an edge, as in a supercell."}, "notes": ["Each mass is that of one parabolic band with as many electrons and the same conductivity or Seebeck coefficient.", "The values without an axis are for grains of all orientations side by side.", "While one sign of carrier conducts, the coefficient depends on how the relaxation time changes with energy, and not on its length. The second set of values has scattering in proportion to the density of states, which in doped crystals missed measurements by more, nearly always falling short, and sometimes had the wrong sign.", "Doping only moves the Fermi level in the static crystal's bands, which is crude at 10²¹ per cm³. Phonon drag and polarons are left out, and whether the crystal can be so doped or so heated isn't calculated.", "The remaining notes are on the crystal's structure and ground state.", "The gap in r²SCAN+rVV10 is typically 20 to 30% too narrow, by our tests."], "structure": {"cell": {"a": 4.344, "b": 16.009, "c": 8.121}, "sites": [["Ba", "4a", 0, 0.054, 0], ["Sr", "4a", 0, 0.2009, 0.3403], ["Mg", "4a", 0, 0.4037, 0.1381], ["P", "4a", 0, 0.1785, 0.7039], ["P", "4a", 0, 0.4456, 0.8125]], "relaxed_in": "r²SCAN+rVV10", "starting_structure": "a calculated one, made by putting other elements into a structure from the Materials Project or the Crystallography Open Database and relaxing it with the learned potential PET-OMat"}, "values": {"net_doping_per_cm3": [1e+18, 1e+19, 1e+20, 1e+21], "seebeck_coefficient_microvolt_per_K": {"300 K": [-436, -244, -98, -45], "600 K": [-557, -362, -192, -85], "900 K": [-640, -444, -259, -117]}, "seebeck_coefficient_with_scattering_by_density_of_states_microvolt_per_K": {"300 K": [-385, -194, -38, -8], "600 K": [-471, -274, -95, -22], "900 K": [-533, -336, -150, -37]}, "seebeck_coefficient_by_axis_microvolt_per_K": {"a": {"300 K": [-435, -242, -93, -41], "600 K": [-548, -352, -181, -79], "900 K": [-628, -431, -247, -109]}, "b": {"300 K": [-436, -243, -93, -30], "600 K": [-542, -347, -172, -57], "900 K": [-612, -415, -228, -83]}, "c": {"300 K": [-442, -250, -121, -57], "600 K": [-598, -403, -237, -105], "900 K": [-690, -493, -305, -140]}}, "conductivity_over_relaxation_time_1e18_per_ohm_m_s": {"300 K": [0.052, 0.52, 4.8, 34], "600 K": [0.047, 0.46, 4.4, 33], "900 K": [0.041, 0.4, 3.9, 31]}, "conductivity_over_relaxation_time_by_axis_1e18_per_ohm_m_s": {"a": {"300 K": [0.098, 0.97, 8.9, 54], "600 K": [0.085, 0.84, 7.7, 51], "900 K": [0.07, 0.7, 6.6, 48]}, "b": {"300 K": [0.031, 0.31, 2.9, 15], "600 K": [0.027, 0.27, 2.4, 13], "900 K": [0.021, 0.21, 1.9, 12]}, "c": {"300 K": [0.026, 0.26, 2.6, 35], "600 K": [0.028, 0.28, 2.9, 34], "900 K": [0.03, 0.3, 3.1, 33]}}, "undoped_seebeck_coefficient_microvolt_per_K": {"900 K": -361}, "undoped_seebeck_coefficient_with_scattering_by_density_of_states_microvolt_per_K": {"900 K": -570}, "undoped_seebeck_coefficient_by_axis_microvolt_per_K": {"a": {"900 K": -315}, "b": {"900 K": -349}, "c": {"900 K": -490}}, "undoped_conductivity_over_relaxation_time_1e18_per_ohm_m_s": {"900 K": 0.00077}, "undoped_conductivity_over_relaxation_time_by_axis_1e18_per_ohm_m_s": {"a": {"900 K": 0.0014}, "b": {"900 K": 0.0004}, "c": {"900 K": 0.00053}}, "undoped_carriers_of_each_sign_per_cm3": {"900 K": 1.3e+16}, "fermi_level_above_the_conduction_band_bottom_eV": {"300 K": [-0.07, 0.0, 0.11, 0.32], "600 K": [-0.19, -0.07, 0.07, 0.31], "900 K": [-0.36, -0.18, 0.02, 0.28]}, "conductivity_mass_in_electron_masses": {"300 K": [0.54, 0.55, 0.59, 0.82], "600 K": [0.6, 0.61, 0.65, 0.85], "900 K": [0.69, 0.7, 0.73, 0.92]}, "seebeck_mass_in_electron_masses": {"300 K": [0.64, 0.64, 0.76, 1.5], "600 K": [0.82, 0.83, 0.96, 1.5], "900 K": [1.0, 1.1, 1.1, 1.4]}, "highest_power_factor_over_relaxation_time_1e10_W_per_m_K2_s": {"300 K": 7.5, "600 K": 24, "900 K": 42}, "doping_at_that_power_factor_per_cm3": {"300 K": 4e+20, "600 K": 7e+20, "900 K": 8e+20}, "seebeck_coefficient_at_that_power_factor_microvolt_per_K": {"300 K": -67, "600 K": -99, "900 K": -132}, "with_a_coefficient_of_at_least_100_microvolt_per_K": {"highest_power_factor_over_relaxation_time_1e10_W_per_m_K2_s": {"300 K": 4.5, "600 K": 24}, "doping_at_that_power_factor_per_cm3": {"300 K": 9e+19, "600 K": 7e+20}, "seebeck_coefficient_at_that_power_factor_microvolt_per_K": {"300 K": -101, "600 K": -101}}, "gap_of_these_bands_eV": 1.45}, "ground_state": {"method": "r²SCAN+rVV10", "program": "dft", "energy_above_hull_meV_per_atom": 49, "magnetic_order": "none"}, "notes_on_the_results": {"notes": ["The bands have a gap of 1.45 eV, against a gap of 1.46 eV without spin–orbit coupling.", "Within 0.3 eV of their bottom, the conduction bands have minima at the zone-boundary point k = (0, 1, 0) (one valley), at the zone-boundary point k = (0.5, 0.5, 0) (2 valleys, 0.17 eV higher) and at a point near k = (0.52, 0, 0) (2 valleys, in one spin–orbit branch, 0.29 eV higher). Here k is in the reciprocal axes of the conventional cell. Valleys with a barrier of under 15 meV between them count as one. Where the coupling parts the spins, a valley that is named for a point may lie beside it. Where two bands cross, the interpolation can make the crossing look like a valley.", "The sums count the calculated bands' states within 1.2 eV of the band edges, with BoltzTraP2's limit on the Fermi function's argument (fd._FD_XMAX) set to 60. For the second set, our script finds the mean squared velocity at each energy in bins of 0.005 meV, on up to eight randomly shifted k-meshes.", "BoltzTraP2 interpolated the bands from 408 k-points that symmetry leaves distinct, and misses further points near the edges by about 1 meV. The crystal's lattice planes lie up to 8.1 Å apart, so each k-point near a band edge was put on a line of 16 across the zone, at right angles to those planes. As a check, the sums were repeated with lines of half as many, and with a Fourier series that is smoother from one line to the next, each time with other random shifts. That changes the given tables of Seebeck coefficients and conductivities by 3% or less, with a coefficient's size taken as at least 86 μV/K and at most 500.", "The undoped values hang on the gap, and the coefficient above all on the assumption that electrons and holes have the same relaxation time. At 900 K they hold only for a perfect crystal, since a real one's defects can outnumber so few carriers. At 300 and 600 K so few carriers cross the gap that they aren't given.", "The highest power factor is sought among the dopings of 10¹⁷ to 10²¹ per cm³ that give the coefficient the carriers' own sign, and leave the Fermi level within 0.5 eV of the gap. At 300 and 600 K its coefficient is under 100 μV/K in size, so the carriers' own conduction of heat would leave a poor thermoelectric.", "The remaining notes are on the crystal's structure and ground state.", "The crystal lies 49 meV per atom above another structure of this formula, one from OQMD in space group Cmc2_1 too but with its atoms arranged differently."]}, "run_times": {"this_property": ["r²SCAN single point, 2 runs (10 atoms): 11 s (40 k-points) and 18 s (160 k-points) on 4 vCPUs (AMD EPYC).", "r²SCAN single point with band energies, 2 runs (10 atoms, 40 k-points): 11 s (bands at 8 k-points) and 21 s (bands at 45 k-points) on 4 vCPUs (AMD EPYC).", "r²SCAN+SOC single point with band energies, 3 runs (10 atoms, 40 k-points): from 24 s (bands at 107 k-points) to 38 s (bands at 37 k-points) on 16 vCPUs, summing to 88 s.", "r²SCAN+SOC single point with band energies, 2 runs (10 atoms, 40 k-points, bands at 132 k-points): 7.0 to 7.3 min each on 4 vCPUs (Intel Xeon).", "BoltzTraP2, band interpolation and Boltzmann transport, 3 runs (10 atoms, 24 bands): from 16 s to 19 s (both of those: 408 irreducible k-points) on 4 vCPUs (Intel Xeon), summing to 52 s.", "BoltzTraP2, band interpolation and search for valleys (10 atoms, 24 bands, 150 irreducible k-points): 1 s on 4 vCPUs (AMD EPYC).", "Together these used 88 vCPU-minutes."]}}